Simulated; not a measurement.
{"formula": "Zr6CO", "space_group": "P-31c", "property": "orbital make-up of the electronic states", "method": {"name": "r²SCAN, with Löwdin's projections of the states", "program": "our DFT code", "known_error": "In our tests on 61 crystals, our DFT code and VASP agreed within 0.05 eV on a centre and 1 point on a share nine times in ten, but another choice of orbitals often changes a share by 10 to 60% of itself, and typically moves a centre by 0.1 eV, or by 0.3 for an early metal's d and 0.7 for a metal's p."}, "notes": ["Our DFT code projects the states on free atoms' orbitals, made orthogonal by Löwdin's method, and our own script averages over energy, so counts and shares are approximate.", "A shell's centre is the mean energy of the middle 80% of its filled states, over all its element's atoms, and its marks are the means around their 10% and 90% points. Its count includes its share of the bonds, so a formally empty shell has one too.", "What a shell has below the lowest energy that is counted, as in the 2s bands of N, O and F, is left out, so its count can be short.", "Energies are from the Fermi level, and states are counted down to −12 eV. A shell may have gaps between its marks, so its centre is a mean and needn't be a level. Weight in a distant band can pull a mark far out, and the centre too.", "Densities of states are of both spins, and are converged to about 5%, except beside narrow peaks and in dips. Those at the Fermi level are averaged over about 0.1 eV, so beside a steep edge they take in its tail.", "The rest of the states lies in shells that aren't named, such as most elements' outer s, or in no orbital, as between the atoms. Most metals' empty p shells aren't projected on, so their neighbours' counts and shares take in part of that weight."], "values": {"filled_shells": {"Zr 4d": {"electrons_per_atom": 2.9, "centre_eV": -1.54, "lower_mark_eV": -4.9, "upper_mark_eV": -0.3}, "C 2p": {"electrons_per_atom": 3.3, "centre_eV": -3.17, "lower_mark_eV": -3.9, "upper_mark_eV": -1.3}, "O 2p": {"electrons_per_atom": 4.9, "centre_eV": -6.85, "lower_mark_eV": -7.0, "upper_mark_eV": -5.5}}, "states_at_the_fermi_level_per_eV_per_atom": 0.51, "mean_states_per_eV_per_atom_in_ranges_from_the_fermi_level": {"−1.5 to 0 eV": 1.0, "−0.3 to 0 eV": 0.69, "0 to 0.3 eV": 0.66, "0 to 1.5 eV": 0.73}, "shares_at_the_fermi_level_percent": {"Zr 4d": 86, "C 2p": 2, "O 2p": 1, "the rest": 10}, "states_at_the_fermi_level_per_eV_per_atom_of_its_element": {"Zr 4d": 0.59, "C 2p": 0.099, "O 2p": 0.04}}, "structure": {"cell": {"a": 5.696, "c": 10.587}, "sites": [["Zr", "12i", 0.0146, 0.3362, 0.1242], ["C", "2c", "1/3", "2/3", 0.25], ["O", "2b", 0, 0, 0]], "relaxed_in": "r²SCAN", "starting_structure": "a calculated one from the Alexandria database"}, "ground_state": {"method": "r²SCAN", "program": "our DFT code", "energy_above_hull_meV_per_atom": 40, "magnetic_order": "none"}, "notes_on_the_results": {"notes": ["Within 1.5 eV of the Fermi level the density of states, per eV and atom and averaged over about 0.1 eV, is highest (1.32) at −0.40 eV. It stays above half of that from −1.88 to −0.12 eV, which reaches beyond those 1.5 eV. Within 1.5 eV of the Fermi level it is lowest (0.51) at the Fermi level."]}, "run_times": {"this_property": ["Our DFT code, r²SCAN single point with density of states (16 atoms, 196 k-points, 1,183-point k-mesh for the density of states): 23 s on 16 vCPUs (AMD EPYC)."]}}